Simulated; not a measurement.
{"formula": "Bi2WO6", "space_group": "Pca2_1", "property": "relaxed structure and ground state", "method": {"name": "r²SCAN+D3", "program": "dft", "in_general": "The crystal is relaxed with density functional theory in a plane-wave PAW code, using r²SCAN+D3, with spin. That is r²SCAN, a meta-GGA functional, with the D3(BJ) correction for dispersion forces. DFT starts from a learned potential's guess (PET-MAD or PET-OMat) where that lies near the starting structure, and from the starting structure too where the guess goes far. A few collinear magnetic orders are tried wherever a moment survives, and the relaxation keeps the starting symmetry unless such an order lowers it. All this is at 0 K, for perfectly ordered crystals, without zero-point energy, spin–orbit coupling or a Hubbard U. D3 adds an attraction between pairs of atoms, whose strength goes by their elements and their numbers of neighbours. It is used with Becke–Johnson damping and without its three-body term. D4 has one, but its pair terms differ too, since they depend on charges and have other fitted numbers. In the binding between layers, chains or molecules, that difference outweighed the triples in about half of 38 crystals that we compared. For some elements the pairs' strength can change abruptly with the number of neighbours, which put steps of up to 75 meV per atom in the energies of their measured crystals as we scaled the cells. Such steps turned up with Cr, Mn, Fe, Co, Ni, Ge, Mo, Tc, Ru, Pd, In, Sn, W, Re, Tl and Pb, though seldom with some of them.", "caveats": ["Spin–orbit coupling, which is left out, may narrow this gap. In our tests on 266 insulators with bismuth, pooled over methods from PBE and r²SCAN to hybrids and G₀W₀, it took 0.45 eV off the gap in the median, and up to 1.7."]}, "notes": ["The dispersion term of r²SCAN+D3 can change abruptly with an atom's number of neighbours. As we scaled measured crystals' cells, this put steps of up to 8 meV per atom in the energies of some with W. We didn't check this crystal or its elements' references for such a step. One could make its cell and energy wrong."], "values": {"volume_Å3_per_atom": 13.54, "density_g_per_cm3": 9.51, "formation_energy_eV_per_atom": -1.873, "band_gap_eV": 2.52, "least_direct_gap_eV": 2.52, "magnetic_order": "none"}, "structure": {"cell": {"a": 5.441, "b": 16.446, "c": 5.446}, "sites": [["Bi", "4a", 0.0194, 0.0773, 0], ["Bi", "4a", 0.0217, 0.5774, 0.4913], ["W", "4a", -0.0058, 0.7503, 0.0183], ["O", "4a", 0.0605, 0.1406, 0.5972], ["O", "4a", 0.0687, 0.6415, 0.0827], ["O", "4a", 0.203, 0.7672, 0.7691], ["O", "4a", 0.2144, 0.2667, 0.8495], ["O", "4a", 0.2397, 0.9995, 0.2816], ["O", "4a", 0.2388, 0.4998, 0.771]], "relaxed_in": "r²SCAN+D3", "starting_structure": "a measured one from the Crystallography Open Database", "before_relaxation": {"space_group": "Pca2_1", "cell": {"a": 5.434, "b": 16.432, "c": 5.456}, "sites": [["Bi", "4a", 0.0141, 0.0747, 0], ["Bi", "4a", 0.0261, 0.5803, 0.488], ["W", "4a", 0.0016, 0.7512, 0.015], ["O", "4a", 0.045, 0.1388, 0.595], ["O", "4a", 0.071, 0.6435, 0.078], ["O", "4a", 0.205, 0.7651, 0.771], ["O", "4a", 0.212, 0.265, 0.848], ["O", "4a", 0.238, 0.999, 0.282], ["O", "4a", 0.241, 0.5032, 0.773]]}}, "measured": ["Measured at 296 K: a = 5.434 Å, b = 16.432 Å and c = 5.456 Å (Okudera et al., Acta Crystallographica B, 2018; COD 2108252). The relaxed volume is the same. In the measured cell, the relaxed fractional coordinates put every atom within 0.09 Å of its measured place."], "notes_on_the_results": {"notes": ["Relaxed Bi₂WO₆: space group Pca2_1, 36 atoms in the primitive cell, 13.54 Å³ per atom, 9.51 g/cm³", "Neighbours: Bi1 has 6 O at 2.18 to 2.57 Å. Bi2 has 7 O (6 at 2.18 to 2.52 and 1 at 2.97 Å) [2 more O at 3.40 to 3.42 Å]. W has 6 O (4 at 1.79 to 1.87 and 2 at 2.15 to 2.16 Å) [WO₆ octahedron, uneven bonds, angles 80 to 100°]. O1 and O2 have 1 W at 1.87 Å and 2 Bi at 2.44 to 2.57 Å. O3 has 2 W at 1.79 and 2.16 Å (161° apart). O4 has 2 W at 1.80 and 2.15 Å (149° apart) and 1 Bi at 2.97 Å. O5 and O6 have 4 Bi at 2.18 to 2.51 Å. The shortest Bi–Bi distance is 3.69 Å, W–W 3.80 Å and Bi–W 3.84 Å.", "DFT ends in this structure both from the starting structure and from a learned potential's guess.", "Formation energy: −1.873 eV per atom, from rhombohedral Bi (space group R-3m), bcc W (space group Im-3m) and O₂ molecules.", "Magnetism: no moments survive from a start with parallel spins.", "Band gap (r²SCAN+D3): 2.52 eV, direct, at a point near k = (0.07, 0, 0). Spin–orbit coupling, which is left out, may narrow this gap. In our tests on 266 insulators with bismuth, pooled over methods from PBE and r²SCAN to hybrids and G₀W₀, it took 0.45 eV off the gap in the median, and up to 1.7. Here k is in the reciprocal axes of the conventional cell."]}, "run_times": {"this_calculation": ["The learned potential PET-MAD, first guess at the structure, which DFT may not use (36 atoms): 10 s on 4 vCPUs (AMD EPYC).", "r²SCAN+D3 single point, 2 runs (36 atoms, 18 k-points, spin-polarised): 51 to 52 s each on 4 vCPUs (AMD EPYC).", "r²SCAN+D3 single point (36 atoms, 100 k-points): 42 s on 16 vCPUs (Intel Xeon).", "r²SCAN+D3 relaxation, 2 runs (36 atoms): 12 s (12 k-points, 7 steps) and 50 s (18 k-points, 9 steps) on 16 vCPUs.", "r²SCAN+D3 single point with band energies (36 atoms, 18 k-points, bands at 47 k-points): 23 s on 16 vCPUs (AMD EPYC).", "r²SCAN+D3 single point with band energies, 2 runs (36 atoms, 18 k-points): 33 s (bands at 4 k-points) and 34 s (bands at 7 k-points) on 4 vCPUs (AMD EPYC).", "s-dftd3, D3 dispersion energies at several volumes (36 atoms): 1 s on 4 vCPUs (Intel Xeon).", "Together these used 46 vCPU-minutes."]}}